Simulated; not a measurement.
{"formula": "La2Ru", "space_group": "Pnma", "property": "relaxed structure and formation energy", "method": {"name": "r²SCAN", "program": "dft", "known_error": "On alloys and other crystals with few anions or none in our tests, it missed measured formation enthalpies by 0.05 eV per atom and volumes by 1.5% on average. Its competing phases and elements may have used any of our builds. Put on one zero, their energies agreed within 0.13 meV per atom in nine of ten, but about one magnetic run in fifty ended in another state."}, "notes": ["A learned potential took the relaxation's first steps, and DFT finished it. No distortion of lower symmetry was looked for, except any that an order of spins or orbitals brings, so the crystal may be unstable against one.", "The hull is built from a list of measured and predicted phases of these elements, in the same method. Most of those were relaxed by a learned potential and then loosely by DFT, which in a few left the potential's cell as it was.", "In our tests the cohesive energies of 22 transition metals missed by 0.4 eV per atom on average, and a compound carries its elements' errors in proportion.", "The states at the Fermi level are averaged over about 0.1 eV.", "A label such as La1 counts that element's sites, in the structure's order.", "The formation energy is relative to double hcp La and hcp Ru."], "caution": "Some of these results are doubtful; see the notes after them.", "structure": {"cell": {"a": 13.467, "b": 4.231, "c": 6.746}, "sites": [["La", "4c", 0.0142, 0.25, 0.2373], ["La", "4c", 0.2415, 0.25, 0.9066], ["Ru", "4c", 0.3647, 0.25, 0.593]], "relaxed_in": "r²SCAN", "before_relaxation": {"source": "a calculated one from the Alexandria database", "space_group": "Pnma", "cell": {"a": 13.877, "b": 4.199, "c": 6.691}, "sites": [["La", "4c", 0.0427, 0.25, 0.2276], ["La", "4c", 0.2117, 0.25, 0.7757], ["Ru", "4c", 0.3623, 0.25, 0.5137]]}}, "values": {"formation_energy_eV_per_atom": -0.282, "energy_above_hull_meV_per_atom": 37, "cohesive_energy_eV_per_atom": 5.0, "band_gap_eV": 0.0, "states_at_fermi_level_per_eV_per_atom": 0.44, "unenhanced_sommerfeld_coefficient_mJ_per_K2_per_mol_of_atoms": 1.03, "density_g_per_cm3": 6.55, "volume_Å3_per_atom": 32.04, "magnetic_order": "none", "dimensions_of_bonding": 3, "is_polar": false, "nearest_neighbours_Å": {"La–Ru": 2.69}, "neighbours": {"La1": "3 Ru (2 at 2.84 and 1 at 3.00 Å) and 3 La (1 at 3.79 and 2 at 3.86 Å)", "La2": "3 Ru (1 at 2.69 and 2 at 2.85 Å) and 11 La at 3.79 to 4.23 Å", "Ru": "6 La at 2.69 to 3.00 Å [octahedron, uneven bonds, angles 82 to 96°]"}, "lowest_mixture_of_other_formulas": [{"formula": "La7Ru3", "space_group": "Pnma", "share_of_atoms": 0.833, "formation_energy_eV_per_atom": -0.297, "structure_is_from": "the Materials Project"}, {"formula": "LaRu", "space_group": "P6_3/mmc", "share_of_atoms": 0.167, "formation_energy_eV_per_atom": -0.244, "structure_is_from": "OQMD"}], "energy_above_that_mixture_meV_per_atom": 5}, "notes_on_the_results": {"notes": ["The crystal's relaxation moved far from the starting structure.", "The crystal lies 37 meV per atom above another structure of this formula, one from OQMD in space group Pnma too but with its atoms arranged differently. That structure has a formation energy of −0.319 eV per atom and 27.9 Å³ per atom, and is listed with 12 atoms in its primitive cell. On its own mesh of k-points, that structure's gap is zero in r²SCAN.", "No lower state came from starting with parallel spins."]}, "run_times": {"relaxation_and_ground_state": ["The learned potential PET-MAD, first guess at the structure, which DFT may not use (12 atoms): 15 s on 4 vCPUs (AMD EPYC).", "r²SCAN single point, 4 runs (12 atoms): from 29 s (80 k-points, light settings) to 1.7 min (24 k-points, spin-polarised) on 4 vCPUs (Intel Xeon), summing to 4.9 min.", "r²SCAN single point (12 atoms, 240 k-points): 7 s on 16 vCPUs (AMD EPYC).", "r²SCAN relaxation (12 atoms, 96 k-points, 10 steps): 41 s on 16 vCPUs (Intel Xeon).", "r²SCAN single point with band energies (12 atoms, 112 k-points, bands at 131 k-points): 40 s on 16 vCPUs (Intel Xeon).", "Together these used 44 vCPU-minutes."]}}